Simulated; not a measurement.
{"formula": "Cu2MgSnSe4", "space_group": "P-42m", "property": "optical response and colour of a metal", "method": {"name": "r²SCAN", "program": "dft", "known_error": "In our tests on 21 metals, its reflectance near 633 nm missed the measured one by 4 percentage points in the median, but by 19 to 28 in copper, TiN and AuAl₂, and in an earlier test by 38 in VN."}, "notes": ["The spectrum is that of independent particles, without local fields or spin–orbit coupling. The free electrons' damping isn't calculated, but taken as 0.1 eV. The transitions between bands are smeared by 0.1 eV, and their lifetimes, which would smooth peaks and dips, are left out.", "A reflectance is a flat surface's at normal incidence, and the colour is that of its mirror reflection in daylight. They and ε are means over polarisations. The film is free-standing and has that mean ε, and the sunlight is AM1.5G. The sphere is far smaller than the wavelength, and a value for a range is a mean over photon energy. The dip is the lowest clear local minimum from 390 to 750 nm, and its place is only rough.", "r²SCAN puts the filled d bands of Cu too high, so any transitions from them begin too low, in a true metal by some tenths of an eV.", "The remaining notes are on the crystal's structure and ground state.", "r²SCAN puts Cu's and Ag's filled d levels too high, so such a compound's gap is typically 0.6 to 1.1 eV too narrow, and can close."], "caution": "Some of these results are doubtful; see the notes after them.", "values": {"unscreened_plasma_energy_of_free_electrons_eV": null, "polarisation_of_plasmon_and_onset": "none, as they are those of the mean ε", "lowest_plasmon_eV": null, "interband_onset_eV": null, "reflectance_percent": {"450 nm": 23, "550 nm": 22, "633 nm": 23, "650 nm": 23}, "permittivity_at_633_nm": {"ε1": 6.2, "ε2": 3.7}, "dip_in_reflectance": {"wavelength_nm": 520, "reflectance_percent": 22}, "interband_ε2": {"0.5 eV": 4.3, "0.75 eV": 4.4, "1 eV": 4.9, "1.25 eV": 6.6, "1.5 eV": 5.7, "2 eV": 3.7, "3 eV": 3.1, "5 eV": 6.6}, "colour_CIELAB": {"L*": 54, "a*": 2, "b*": -1, "C*": 2}, "sunlight_absorbed_by_an_opaque_piece_percent": 74, "daylight_through_a_10_nm_film_percent": 67, "width_of_hyperbolic_range_eV": 0.0, "absorption_of_a_small_sphere_in_water_um2_per_um3": {"400 to 700 nm": 7.6, "700 to 1350 nm": 5.2}, "mean_interband_ε2_from_800_to_2500_nm": 5.3}, "structure": {"cell": {"a": 5.795, "c": 5.714}, "sites": [["Cu", "2e", 0.5, 0, 0], ["Mg", "1b", 0.5, 0.5, 0.5], ["Sn", "1c", 0, 0, 0.5], ["Se", "4n", 0.2518, 0.2518, 0.2259]], "relaxed_in": "r²SCAN", "starting_structure": "a calculated one from the Open Quantum Materials Database"}, "ground_state": {"method": "r²SCAN", "program": "dft", "energy_above_hull_meV_per_atom": 25, "magnetic_order": "none"}, "notes_on_the_results": {"notes": ["In this method it is a semimetal, whose few free carriers depend on how the Fermi level is smeared. Their plasma energy comes out about 0.5 eV (0.5 across c and 0.4 along c), which is too rough to count as a value, and the plasmon gets none either.", "Up to 8 eV, the mean ε₂ of the transitions between bands has local peaks of 6.8 at 1.3 eV, 7.7 at 4.6 eV and 9.2 at 6.5 eV. It is already over 1 at 0.3 eV, the lowest energy that is looked at, so no onset is given.", "The absorption of a small sphere of it in water has no strong, clear peak between 0.5 and 5 eV, but rises to 33 μm² per μm³ by 5 eV. The sphere's plasmon needs ε₁ near −3.5 and a small ε₂.", "From 6.76 eV to 6.99 eV, ε₁ is negative for one polarisation and positive for another. But to count as hyperbolic it has to be larger in size than ε₂ in both, and no such range is 0.05 eV wide. Within that stretch it comes nearest at 6.96 eV, where ε is −0.22 + 7.5i across c and 0.36 + 9.2i along c."]}, "run_times": {"this_property": ["r²SCAN single point with independent-particle optics (8 atoms, 320 k-points, 54 empty bands): 26 min on 4 vCPUs (AMD EPYC)."]}}